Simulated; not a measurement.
{"pair": "F–V", "atomic_numbers": [9, 23], "series": ["Short-range repulsion between F and another atom", "Short-range repulsion between V and another atom"], "about": "The energy of two neutral atoms as they're pushed together, over that of the separate atoms in the same method. It sets how an ion scatters and slows in plasma etching, sputtering and implantation. Each value is that of the lowest electronic state found with the nuclei at rest. A real collision can be too fast to stay in that state, and can eject electrons, and in a solid the neighbours change the last few eV.", "method": "All-electron calculations in PySCF, spin-unrestricted, with scalar relativity (spin-free X2C), Gaussian nuclei, density fitting and no spin–orbit coupling. The basis is Dyall's uncontracted all-electron triple-zeta one, to which we added even-tempered diffuse functions, and d and f functions in its gaps. It has no counterpoise correction. Of the functionals, r²SCAN is the main one, and only ωB97M-V has a term for dispersion.", "search": "At each distance r²SCAN searched the spins and the numbers of filled σ, π, δ and φ orbitals, in the like double-zeta basis, with real orbitals and the symmetry C2v. It moved one electron at a time, tried the neighbouring distances' configurations and orbitals, and tried opposite spins on the two atoms. The other methods ranked up to twelve of its configurations within 2 eV of its lowest, in that basis. Its own lowest few and each of theirs were then run in the triple-zeta basis, where each method gives its lowest. They all start from r²SCAN's orbitals, so they can miss a state that it puts higher or lacks, as where Hartree–Fock would part the two spins further, or slide into another of the same symmetry. No solution's stability was tested, so one may be a saddle point, and too high. For each free atom, up to eight within 2 eV were run in every method. A d-block atom was also run from every high-spin filling of its s and d orbitals, and of their hybrids. Under about 100 eV, Hartree–Fock then made a like search of its own for the pair, and gives the lower of its two results. MP2 and CCSD(T) weren't run on that search's states.", "correlated_methods": "CCSD(T) is unrestricted MP2 in the triple-zeta basis, plus the difference between CCSD(T) and MP2 in the double-zeta one, without its highest empty orbitals. For the pair it's the lowest over the configurations that are lowest in r²SCAN, ωB97M-V or MP2. A run with an amplitude over 0.6 has broken down, and isn't counted, for the pair or for an atom. CCSD(T) also needs the same Hartree–Fock determinant in both bases. So under 100 eV it isn't given where a jump in the difference between their MP2 correlation energies suggests otherwise, as at about 0.2% of points. MP2 and CCSD(T) correlate all 32 electrons.", "formulas": "ZBL, Kr–C and Molière aren't calculations of this pair. They're the general screened Coulomb formulas that simulators of sputtering and implantation use, with the last two on Firsov's screening length, as in SDTrimSP's manual (Mutzke et al., report IPP 2019-02).", "numerical_checks": "A sample of 89 pairs was searched again, about twice as widely. Atoms with open d shells are the hardest to search, and there is one such atom in 39 of those pairs, and two in 14. Of the sample's 1845 distances, the second search was over 0.05 eV lower at 5 (at worst by 0.08 eV, for Mg–La at 2.2 Å, or 4% of its energy of 2.11 eV), and the first at 4 (at worst by 0.12 eV, for Br–Zr at 2 Å, or 7.1% of its energy of -1.67 eV). At 24 test geometries of 12 pairs, a much finer grid, exact integrals on the same density, and dropping fewer nearly dependent functions each moved r²SCAN's repulsion by at most 0.004 eV, and at most 0.7%.", "lab_check": "This sort of pair hasn't been checked against measurements, which we have only for pairs of noble gases. Pairs of noble gases missed our check against 26 curves of 14 pairs, which were fitted to the scattering of fast beams between 1954 and 1974, and mostly come from one review (Leonas, Sov. Phys. Usp. 15, 266 (1973)). At the middles of those curves, from 0.4 to 78 eV, r²SCAN's closest approach is off by a mean 5.4% (the mark was 5%, the signed mean is +3.7% and the worst 13%), CCSD(T)'s by 5.4% and the ZBL formula's by 9.7%. In its changes between pairs, of a mean 0.61 Å, r²SCAN is off by 21% (the mark was a third), with the right sign in 219 of the 222 over 0.1 Å.", "doubts": ["CCSD(T) puts the free V atom's configuration that is lowest in r²SCAN 0.3 eV over another. So the two methods' curves end in unlike atoms, and r²SCAN's last few eV are less sure, as are the formulas' errors against them.", "Some of these results are doubtful; see the notes after them."], "free_atoms_in_r²SCAN": {"F": {"spin": 1, "highest_filled_level_eV": -10.77}, "V": {"spin": 5, "highest_filled_level_eV": -2.8, "spin_in_other_methods": {"ωB97M-V": 3, "Hartree–Fock": 3, "CCSD(T)": 3}}}, "energies_eV": [{"distance_Å": 0.125, "r²SCAN": 10248.5, "LDA": 10235.9, "PBE0": 10247.5, "ωB97M-V": 10250.6, "Hartree–Fock": 10257.6, "MP2": 10249.5, "CCSD(T)": 10251.0, "ZBL": 9992.8, "Kr–C": 10263.8, "Molière": 9821.8}, {"distance_Å": 0.15, "r²SCAN": 7467.1, "LDA": 7455.1, "PBE0": 7466.2, "ωB97M-V": 7469.1, "Hartree–Fock": 7475.5, "MP2": 7468.3, "CCSD(T)": 7469.6, "ZBL": 7273.1, "Kr–C": 7493.8, "Molière": 7181.6}, {"distance_Å": 0.2, "r²SCAN": 4286.7, "LDA": 4276.0, "PBE0": 4285.5, "ωB97M-V": 4287.8, "Hartree–Fock": 4293.0, "MP2": 4286.7, "CCSD(T)": 4287.6, "ZBL": 4232.0, "Kr–C": 4409.7, "Molière": 4246.6}, {"distance_Å": 0.25, "r²SCAN": 2660.7, "LDA": 2651.3, "PBE0": 2659.7, "ωB97M-V": 2661.5, "Hartree–Fock": 2666.3, "MP2": 2659.7, "CCSD(T)": 2661.0, "ZBL": 2671.5, "Kr–C": 2827.3, "Molière": 2752.8}, {"distance_Å": 0.3, "r²SCAN": 1767.0, "LDA": 1758.5, "PBE0": 1766.1, "ωB97M-V": 1767.7, "Hartree–Fock": 1771.8, "MP2": 1765.8, "CCSD(T)": 1767.0, "ZBL": 1780.7, "Kr–C": 1916.4, "Molière": 1900.4}, {"distance_Å": 0.35, "r²SCAN": 1240.4, "LDA": 1232.7, "PBE0": 1239.5, "ωB97M-V": 1241.0, "Hartree–Fock": 1245.0, "MP2": 1239.3, "CCSD(T)": 1240.4, "ZBL": 1235.3, "Kr–C": 1350.6, "Molière": 1372.9}, {"distance_Å": 0.4, "r²SCAN": 898.1, "LDA": 891.2, "PBE0": 897.1, "ωB97M-V": 898.5, "Hartree–Fock": 902.7, "MP2": 897.1, "CCSD(T)": 898.1, "ZBL": 884.1, "Kr–C": 980.1, "Molière": 1025.7}, {"distance_Å": 0.45, "r²SCAN": 650.2, "LDA": 644.0, "PBE0": 649.3, "ωB97M-V": 650.4, "Hartree–Fock": 654.5, "MP2": 649.3, "CCSD(T)": 650.0, "ZBL": 648.9, "Kr–C": 727.6, "Molière": 785.9}, {"distance_Å": 0.5, "r²SCAN": 467.3, "LDA": 461.9, "PBE0": 466.5, "ωB97M-V": 467.6, "Hartree–Fock": 471.4, "MP2": 466.1, "CCSD(T)": 467.5, "ZBL": 486.3, "Kr–C": 550.4, "Molière": 613.9}, {"distance_Å": 0.6, "r²SCAN": 244.4, "LDA": 240.4, "PBE0": 243.9, "ωB97M-V": 244.7, "Hartree–Fock": 248.0, "MP2": 243.4, "CCSD(T)": 244.6, "ZBL": 287.1, "Kr–C": 329.4, "Molière": 390.4}, {"distance_Å": 0.7, "r²SCAN": 134.3, "LDA": 130.8, "PBE0": 133.9, "ωB97M-V": 134.5, "Hartree–Fock": 137.3, "MP2": 133.4, "CCSD(T)": 134.6, "ZBL": 178.3, "Kr–C": 206.7, "Molière": 257.9}, {"distance_Å": 0.8, "r²SCAN": 77.72, "LDA": 74.62, "PBE0": 77.44, "ωB97M-V": 77.89, "Hartree–Fock": 80.32, "MP2": 77.02, "CCSD(T)": 78.08, "ZBL": 115.1, "Kr–C": 134.6, "Molière": 174.7}, {"distance_Å": 0.9, "r²SCAN": 46.44, "LDA": 43.55, "PBE0": 45.98, "ωB97M-V": 46.09, "Hartree–Fock": 49.08, "MP2": 45.76, "CCSD(T)": 46.25, "ZBL": 76.53, "Kr–C": 90.27, "Molière": 120.5}, {"distance_Å": 1.0, "r²SCAN": 27.02, "LDA": 24.31, "PBE0": 26.7, "ωB97M-V": 26.72, "Hartree–Fock": 30.36, "MP2": 26.42, "CCSD(T)": 26.93, "ZBL": 52.09, "Kr–C": 61.97, "Molière": 84.21}, {"distance_Å": 1.1, "r²SCAN": 14.4, "LDA": 11.85, "PBE0": 14.19, "ωB97M-V": 14.12, "Hartree–Fock": 17.95, "MP2": 13.8, "CCSD(T)": 14.31, "ZBL": 36.14, "Kr–C": 43.35, "Molière": 59.49}, {"distance_Å": 1.2, "r²SCAN": 6.223, "LDA": 3.865, "PBE0": 6.093, "ωB97M-V": 5.947, "Hartree–Fock": 9.698, "MP2": 5.679, "CCSD(T)": 6.093, "ZBL": 25.5, "Kr–C": 30.79, "Molière": 42.39}, {"distance_Å": 1.3, "r²SCAN": 0.943, "LDA": -1.025, "PBE0": 1.067, "ωB97M-V": 0.849, "Hartree–Fock": 4.298, "MP2": 0.753, "CCSD(T)": 0.971, "ZBL": 18.26, "Kr–C": 22.14, "Molière": 30.42}, {"distance_Å": 1.4, "r²SCAN": -2.378, "LDA": -3.886, "PBE0": -2.154, "ωB97M-V": -2.16, "Hartree–Fock": 0.535, "MP2": -2.253, "CCSD(T)": -2.037, "ZBL": 13.25, "Kr–C": 16.08, "Molière": 21.96}, {"distance_Å": 1.5, "r²SCAN": -4.291, "LDA": -5.637, "PBE0": -4.076, "ωB97M-V": -4.016, "Hartree–Fock": -1.766, "MP2": -4.142, "CCSD(T)": -3.841, "ZBL": 9.725, "Kr–C": 11.78, "Molière": 15.93}], "closest_approach": {"about": "The turning point of a head-on collision with that energy in the centre-of-mass frame, by interpolating each method's energies.", "values": [{"energy_eV": 1, "distance_Å": {"r²SCAN": 1.299, "LDA": 1.252, "PBE0": 1.302, "ωB97M-V": 1.296, "Hartree–Fock": 1.385, "MP2": 1.294, "CCSD(T)": 1.299, "ZBL": 2.363, "Kr–C": 2.353, "Molière": 2.411}, "formulas'_errors_in_%_of_r²SCAN's_distance": {"ZBL": 81.9, "Kr–C": 81.2, "Molière": 85.7}, "of_the_methods_but_Hartree–Fock": {"spread_in_%_of_r²SCAN's_distance": 3.8, "against_ZBL": "all stop the atoms closer together"}}, {"energy_eV": 3, "distance_Å": {"r²SCAN": 1.255, "LDA": 1.214, "PBE0": 1.256, "ωB97M-V": 1.251, "Hartree–Fock": 1.33, "MP2": 1.248, "CCSD(T)": 1.254, "ZBL": 1.917, "Kr–C": 1.962, "Molière": 2.041}, "formulas'_errors_in_%_of_r²SCAN's_distance": {"ZBL": 52.7, "Kr–C": 56.3, "Molière": 62.6}, "of_the_methods_but_Hartree–Fock": {"spread_in_%_of_r²SCAN's_distance": 3.3, "against_ZBL": "all stop the atoms closer together"}}, {"energy_eV": 10, "distance_Å": {"r²SCAN": 1.148, "LDA": 1.119, "PBE0": 1.146, "ωB97M-V": 1.145, "Hartree–Fock": 1.195, "MP2": 1.141, "CCSD(T)": 1.147, "ZBL": 1.491, "Kr–C": 1.553, "Molière": 1.648}, "formulas'_errors_in_%_of_r²SCAN's_distance": {"ZBL": 29.8, "Kr–C": 35.3, "Molière": 43.5}, "of_the_methods_but_Hartree–Fock": {"spread_in_%_of_r²SCAN's_distance": 2.5, "against_ZBL": "all stop the atoms closer together"}}, {"energy_eV": 30, "distance_Å": {"r²SCAN": 0.982, "LDA": 0.966, "PBE0": 0.979, "ωB97M-V": 0.98, "Hartree–Fock": 1.002, "MP2": 0.978, "CCSD(T)": 0.981, "ZBL": 1.153, "Kr–C": 1.208, "Molière": 1.304}, "formulas'_errors_in_%_of_r²SCAN's_distance": {"ZBL": 17.5, "Kr–C": 23.1, "Molière": 32.9}, "of_the_methods_but_Hartree–Fock": {"spread_in_%_of_r²SCAN's_distance": 1.6, "against_ZBL": "all stop the atoms closer together"}}, {"energy_eV": 100, "distance_Å": {"r²SCAN": 0.753, "LDA": 0.747, "PBE0": 0.752, "ωB97M-V": 0.753, "Hartree–Fock": 0.758, "MP2": 0.752, "CCSD(T)": 0.754, "ZBL": 0.834, "Kr–C": 0.874, "Molière": 0.952}, "formulas'_errors_in_%_of_r²SCAN's_distance": {"ZBL": 10.7, "Kr–C": 16.0, "Molière": 26.4}, "of_the_methods_but_Hartree–Fock": {"spread_in_%_of_r²SCAN's_distance": 0.9, "against_ZBL": "all stop the atoms closer together"}}, {"energy_eV": 300, "distance_Å": {"r²SCAN": 0.567, "LDA": 0.565, "PBE0": 0.567, "ωB97M-V": 0.568, "Hartree–Fock": 0.57, "MP2": 0.567, "CCSD(T)": 0.568, "ZBL": 0.591, "Kr–C": 0.619, "Molière": 0.663}, "formulas'_errors_in_%_of_r²SCAN's_distance": {"ZBL": 4.2, "Kr–C": 9.1, "Molière": 16.8}, "of_the_methods_but_Hartree–Fock": {"spread_in_%_of_r²SCAN's_distance": 0.4, "against_ZBL": "all stop the atoms closer together"}}, {"energy_eV": 1000, "distance_Å": {"r²SCAN": 0.3832, "LDA": 0.3821, "PBE0": 0.383, "ωB97M-V": 0.3833, "Hartree–Fock": 0.3839, "MP2": 0.383, "CCSD(T)": 0.3832, "ZBL": 0.3811, "Kr–C": 0.3967, "Molière": 0.4046}, "formulas'_errors_in_%_of_r²SCAN's_distance": {"ZBL": -0.5, "Kr–C": 3.5, "Molière": 5.6}, "of_the_methods_but_Hartree–Fock": {"spread_in_%_of_r²SCAN's_distance": 0.3, "against_ZBL": "all stop the atoms farther apart"}}, {"energy_eV": 3000, "distance_Å": {"r²SCAN": 0.2367, "LDA": 0.2363, "PBE0": 0.2366, "ωB97M-V": 0.2367, "Hartree–Fock": 0.2369, "MP2": 0.2366, "CCSD(T)": 0.2367, "ZBL": 0.2367, "Kr–C": 0.2429, "Molière": 0.2394}, "formulas'_errors_in_%_of_r²SCAN's_distance": {"ZBL": 0.0, "Kr–C": 2.6, "Molière": 1.2}, "of_the_methods_but_Hartree–Fock": {"spread_in_%_of_r²SCAN's_distance": 0.2, "against_ZBL": "all stop the atoms closer together"}}]}, "momentum_transfer_cross_section": {"about": "The classical scattering integral of 1 − cos θ over the impact area, at that energy in the centre-of-mass frame, by our own quadrature. A calculated curve counts only where it's positive, so the pair's attraction is left out. The nuclear stopping is the energy that the moving atom loses to one at rest, integrated over the impact area, and so is that area times half its loss in a head-on collision. It's for the elements' mean masses, and leaves out electronic stopping.", "values": [{"energy_eV": 100, "area_Å²": {"r²SCAN": 2.16, "LDA": 2.11, "PBE0": 2.15, "ωB97M-V": 2.15, "Hartree–Fock": 2.2, "MP2": 2.15, "CCSD(T)": 2.16, "ZBL": 2.69, "Kr–C": 2.97, "Molière": 3.51}, "formulas'_errors_in_%_of_r²SCAN's_area": {"ZBL": 24.9, "Kr–C": 37.5, "Molière": 62.9}, "nuclear_stopping": {"F on V": {"energy_in_the_laboratory_eV": 137, "eV_Å²": {"r²SCAN": 117.0, "ZBL": 146.0}}, "V on F": {"energy_in_the_laboratory_eV": 368, "eV_Å²": {"r²SCAN": 314.0, "ZBL": 392.0}}}}, {"energy_eV": 300, "area_Å²": {"r²SCAN": 1.24, "LDA": 1.23, "PBE0": 1.24, "ωB97M-V": 1.25, "Hartree–Fock": 1.25, "MP2": 1.24, "CCSD(T)": 1.25, "ZBL": 1.41, "Kr–C": 1.55, "Molière": 1.82}, "formulas'_errors_in_%_of_r²SCAN's_area": {"ZBL": 13.6, "Kr–C": 24.8, "Molière": 46.3}, "nuclear_stopping": {"F on V": {"energy_in_the_laboratory_eV": 412, "eV_Å²": {"r²SCAN": 203.0, "ZBL": 230.0}}, "V on F": {"energy_in_the_laboratory_eV": 1104, "eV_Å²": {"r²SCAN": 544.0, "ZBL": 617.0}}}}, {"energy_eV": 1000, "area_Å²": {"r²SCAN": 0.617, "LDA": 0.613, "PBE0": 0.616, "ωB97M-V": 0.617, "Hartree–Fock": 0.619, "MP2": 0.616, "CCSD(T)": 0.617, "ZBL": 0.622, "Kr–C": 0.679, "Molière": 0.741}, "formulas'_errors_in_%_of_r²SCAN's_area": {"ZBL": 0.8, "Kr–C": 10.1, "Molière": 20.2}, "nuclear_stopping": {"F on V": {"energy_in_the_laboratory_eV": 1373, "eV_Å²": {"r²SCAN": 335.0, "ZBL": 338.0}}, "V on F": {"energy_in_the_laboratory_eV": 3681, "eV_Å²": {"r²SCAN": 898.0, "ZBL": 906.0}}}}, {"energy_eV": 3000, "area_Å²": {"r²SCAN": 0.26, "LDA": 0.259, "PBE0": 0.26, "ωB97M-V": 0.26, "Hartree–Fock": 0.261, "MP2": 0.26, "CCSD(T)": 0.26, "ZBL": 0.259, "Kr–C": 0.277, "Molière": 0.279}, "formulas'_errors_in_%_of_r²SCAN's_area": {"ZBL": -0.4, "Kr–C": 6.6, "Molière": 7.3}, "nuclear_stopping": {"F on V": {"energy_in_the_laboratory_eV": 4119, "eV_Å²": {"r²SCAN": 424.0, "ZBL": 422.0}}, "V on F": {"energy_in_the_laboratory_eV": 11044, "eV_Å²": {"r²SCAN": 1140.0, "ZBL": 1130.0}}}}]}, "electronic_states": {"about": "In r²SCAN. The screening is the energy as a share of the bare nuclei's repulsion. The spin is the excess of electrons with one spin over those with the other, or 2S. Where S² is well over S(S + 1), the determinant mixes several spin states, and its spin needn't be the true ground state's. Other methods' spins are given where their lowest configuration's differs. A dipole is positive if the second atom's end is. The next configuration's energy is over the lowest's, and is given only where one that was run lies within 1 eV. It has to differ in its numbers of σ, π, δ or φ electrons, or of doubly filled orbitals.", "values": [{"distance_Å": 0.125, "screening": 0.43, "electrons": "15 σ, 13 π, 4 δ", "spin": 2, "S²": 2.0, "highest_filled_level_eV": -3.63, "dipole_D": -1.02, "spin_in_other_methods": {"LDA": 0, "ωB97M-V": 0, "CCSD(T)": 0}, "next_configuration_eV": 0.27, "starts_tried": 11}, {"distance_Å": 0.15, "screening": 0.376, "electrons": "15 σ, 13 π, 4 δ", "spin": 2, "S²": 2.0, "highest_filled_level_eV": -3.58, "dipole_D": -0.97, "spin_in_other_methods": {"LDA": 0, "ωB97M-V": 0, "CCSD(T)": 0}, "next_configuration_eV": 0.28, "starts_tried": 12}, {"distance_Å": 0.2, "screening": 0.288, "electrons": "16 σ, 12 π, 4 δ", "spin": 0, "S²": 0.18, "highest_filled_level_eV": -3.53, "dipole_D": -1.5, "spin_in_other_methods": {"Hartree–Fock": 2}, "next_configuration_eV": 0.38, "starts_tried": 11}, {"distance_Å": 0.25, "screening": 0.223, "electrons": "16 σ, 12 π, 4 δ", "spin": 0, "S²": 0.0, "highest_filled_level_eV": -3.65, "dipole_D": 1.72, "starts_tried": 8}, {"distance_Å": 0.3, "screening": 0.178, "electrons": "16 σ, 12 π, 4 δ", "spin": 0, "S²": 0.0, "highest_filled_level_eV": -4.11, "dipole_D": 2.14, "starts_tried": 8}, {"distance_Å": 0.35, "screening": 0.146, "electrons": "16 σ, 12 π, 4 δ", "spin": 0, "S²": 0.0, "highest_filled_level_eV": -4.27, "dipole_D": 2.09, "starts_tried": 8}, {"distance_Å": 0.4, "screening": 0.121, "electrons": "16 σ, 12 π, 4 δ", "spin": 0, "S²": 0.0, "highest_filled_level_eV": -4.25, "dipole_D": 1.78, "starts_tried": 9}, {"distance_Å": 0.45, "screening": 0.0982, "electrons": "16 σ, 12 π, 4 δ", "spin": 0, "S²": 0.12, "highest_filled_level_eV": -3.97, "dipole_D": 1.36, "next_configuration_eV": 0.81, "starts_tried": 11}, {"distance_Å": 0.5, "screening": 0.0784, "electrons": "16 σ, 12 π, 4 δ", "spin": 0, "S²": 0.86, "highest_filled_level_eV": -3.48, "dipole_D": 0.22, "spin_in_other_methods": {"LDA": 2, "PBE0": 2, "ωB97M-V": 2, "Hartree–Fock": 2, "MP2": 2}, "next_configuration_eV": 0.49, "starts_tried": 22}, {"distance_Å": 0.6, "screening": 0.0492, "electrons": "17 σ, 12 π, 3 δ", "spin": 2, "S²": 2.0, "highest_filled_level_eV": -3.34, "dipole_D": 0.18, "next_configuration_eV": 0.76, "starts_tried": 19}, {"distance_Å": 0.7, "screening": 0.0315, "electrons": "17 σ, 12 π, 3 δ", "spin": 2, "S²": 2.0, "highest_filled_level_eV": -3.02, "dipole_D": -1.23, "spin_in_other_methods": {"Hartree–Fock": 4}, "next_configuration_eV": 0.59, "starts_tried": 23}, {"distance_Å": 0.8, "screening": 0.0209, "electrons": "17 σ, 12 π, 3 δ", "spin": 2, "S²": 2.0, "highest_filled_level_eV": -2.37, "dipole_D": -2.5, "spin_in_other_methods": {"Hartree–Fock": 4}, "next_configuration_eV": 0.32, "starts_tried": 24}, {"distance_Å": 0.9, "screening": 0.014, "electrons": "18 σ, 12 π, 2 δ", "spin": 2, "S²": 2.02, "highest_filled_level_eV": -3.51, "dipole_D": -3.38, "spin_in_other_methods": {"Hartree–Fock": 4}, "next_configuration_eV": 0.09, "starts_tried": 19}, {"distance_Å": 1.0, "screening": 0.00907, "electrons": "18 σ, 12 π, 2 δ", "spin": 2, "S²": 2.03, "highest_filled_level_eV": -3.55, "dipole_D": -3.22, "spin_in_other_methods": {"Hartree–Fock": 4}, "next_configuration_eV": 0.31, "starts_tried": 20}, {"distance_Å": 1.1, "screening": 0.00532, "electrons": "18 σ, 12 π, 2 δ", "spin": 2, "S²": 2.04, "highest_filled_level_eV": -3.67, "dipole_D": -2.58, "next_configuration_eV": 0.33, "starts_tried": 21}, {"distance_Å": 1.2, "screening": 0.00251, "electrons": "18 σ, 12 π, 2 δ", "spin": 2, "S²": 2.06, "highest_filled_level_eV": -3.8, "dipole_D": -1.83, "next_configuration_eV": 0.12, "starts_tried": 21}, {"distance_Å": 1.3, "screening": 0.000411, "electrons": "17 σ, 13 π, 2 δ", "spin": 4, "S²": 6.01, "highest_filled_level_eV": -2.97, "dipole_D": -0.54, "spin_in_other_methods": {"LDA": 2, "PBE0": 2, "ωB97M-V": 2, "MP2": 2, "CCSD(T)": 2}, "next_configuration_eV": 0.18, "starts_tried": 20}, {"distance_Å": 1.4, "screening": -0.00112, "electrons": "17 σ, 13 π, 2 δ", "spin": 4, "S²": 6.01, "highest_filled_level_eV": -3.29, "dipole_D": 0.28, "spin_in_other_methods": {"ωB97M-V": 2, "CCSD(T)": 2}, "next_configuration_eV": 0.5, "starts_tried": 16}, {"distance_Å": 1.5, "screening": -0.00216, "electrons": "17 σ, 13 π, 2 δ", "spin": 4, "S²": 6.01, "highest_filled_level_eV": -3.68, "dipole_D": 1.07, "next_configuration_eV": 0.49, "starts_tried": 16}]}, "convergence_with_the_basis": [{"distance_Å": 0.25, "r²SCAN_eV": {"double_zeta": 2685.8, "triple_zeta": 2660.7, "quadruple_zeta": 2659.9}, "triple_over_quadruple_in_%": 0.0}, {"distance_Å": 0.6, "r²SCAN_eV": {"double_zeta": 250.6, "triple_zeta": 244.4, "quadruple_zeta": 243.9}, "triple_over_quadruple_in_%": 0.2}, {"distance_Å": 1.0, "r²SCAN_eV": {"double_zeta": 27.48, "triple_zeta": 27.02, "quadruple_zeta": 26.97}, "triple_over_quadruple_in_%": 0.2}, {"distance_Å": 1.2, "r²SCAN_eV": {"double_zeta": 6.271, "triple_zeta": 6.223, "quadruple_zeta": 6.22}, "triple_over_quadruple_in_%": 0.0}], "against_VASP": {"about": "How close VASP's PAW files can come. These are other runs than those above: r²SCAN without spin and with Fermi smearing of 0.3 eV, for the pair and its atoms, so that both codes treat spin and occupations alike. The values are free energies. VASP had its PBE-made files, a cubic box of 11 Å and the stated cutoff. Its error is against PySCF with all electrons, and includes those of its frozen cores, its overlapping spheres, its cutoff and its box, and that of PySCF's basis. The box's reached 3.5% in tests with Cs, at 3 eV. VASP's error is given as a percentage only where the all-electron repulsion is over 3 eV. A null is a run that didn't converge or finish, as VASP's may not where its spheres overlap far.", "values": [{"distance_Å": 0.7, "all_electrons_eV": 131.5, "VASP_eV": {"F and V at 400 eV": 153.5, "F and V_pv at 400 eV": 201.5, "F_h_GW and V_sv_GW at 900 eV": 154.7}, "error_in_%": {"F and V at 400 eV": 16.8, "F and V_pv at 400 eV": 53.3, "F_h_GW and V_sv_GW at 900 eV": 17.7}}, {"distance_Å": 0.8, "all_electrons_eV": 74.83, "VASP_eV": {"F and V at 400 eV": 100.3, "F and V_pv at 400 eV": 120.4, "F_h_GW and V_sv_GW at 900 eV": 82.46}, "error_in_%": {"F and V at 400 eV": 34.1, "F and V_pv at 400 eV": 60.9, "F_h_GW and V_sv_GW at 900 eV": 10.2}}, {"distance_Å": 0.9, "all_electrons_eV": 43.55, "VASP_eV": {"F and V at 400 eV": 62.23, "F and V_pv at 400 eV": 70.17, "F_h_GW and V_sv_GW at 900 eV": 45.79}, "error_in_%": {"F and V at 400 eV": 42.9, "F and V_pv at 400 eV": 61.1, "F_h_GW and V_sv_GW at 900 eV": 5.1}}, {"distance_Å": 1.0, "all_electrons_eV": 24.45, "VASP_eV": {"F and V at 400 eV": 34.86, "F and V_pv at 400 eV": 37.87, "F_h_GW and V_sv_GW at 900 eV": 25.22}, "error_in_%": {"F and V at 400 eV": 42.6, "F and V_pv at 400 eV": 54.8, "F_h_GW and V_sv_GW at 900 eV": 3.1}}, {"distance_Å": 1.1, "all_electrons_eV": 12.0, "VASP_eV": {"F and V at 400 eV": 16.6, "F and V_pv at 400 eV": 18.02, "F_h_GW and V_sv_GW at 900 eV": 12.23}, "error_in_%": {"F and V at 400 eV": 38.4, "F and V_pv at 400 eV": 50.2, "F_h_GW and V_sv_GW at 900 eV": 1.9}}, {"distance_Å": 1.2, "all_electrons_eV": 3.905, "VASP_eV": {"F and V at 400 eV": 5.574, "F and V_pv at 400 eV": 6.532, "F_h_GW and V_sv_GW at 900 eV": 3.96}, "error_in_%": {"F and V at 400 eV": 42.7, "F and V_pv at 400 eV": 67.3, "F_h_GW and V_sv_GW at 900 eV": 1.4}}, {"distance_Å": 1.3, "all_electrons_eV": -1.14, "VASP_eV": {"F and V at 400 eV": -0.575, "F and V_pv at 400 eV": 0.074, "F_h_GW and V_sv_GW at 900 eV": -1.121}}, {"distance_Å": 1.4, "all_electrons_eV": -4.122, "VASP_eV": {"F and V at 400 eV": -3.862, "F and V_pv at 400 eV": -3.521, "F_h_GW and V_sv_GW at 900 eV": -4.113}}, {"distance_Å": 1.5, "all_electrons_eV": -5.758, "VASP_eV": {"F and V at 400 eV": -5.591, "F and V_pv at 400 eV": -5.45, "F_h_GW and V_sv_GW at 900 eV": -5.753}}, {"distance_Å": 1.6, "all_electrons_eV": -6.541, "VASP_eV": {"F and V at 400 eV": -6.437, "F and V_pv at 400 eV": -6.38, "F_h_GW and V_sv_GW at 900 eV": -6.538}}, {"distance_Å": 1.8, "all_electrons_eV": -6.742, "VASP_eV": {"F and V at 400 eV": -6.713, "F and V_pv at 400 eV": -6.693, "F_h_GW and V_sv_GW at 900 eV": -6.74}}]}, "notes_on_the_results": {"doubts": ["At 0.2 Å a coupled-cluster amplitude is over 0.25, so one determinant describes the pair poorly, and MP2 and CCSD(T) are less sure there."]}, "run_times": ["a free atom's levels in PySCF, in r²SCAN and then Hartree–Fock, to choose its frozen core, 2 runs (1 atoms): 3 to 5 s each on 16 vCPUs (AMD EPYC).", "all-electron runs of a free atom in PySCF: a search of its configurations in r²SCAN, and then LDA, PBE0, ωB97M-V, Hartree–Fock, MP2 and CCSD(T), 2 runs (1 atoms): 5 to 315 s each on 16 vCPUs (AMD EPYC).", "all-electron runs of the pair at each distance in PySCF: a search of its configurations in r²SCAN, and then LDA, PBE0, ωB97M-V, Hartree–Fock, MP2 and CCSD(T) (2 atoms): 4,764 s on 16 vCPUs (AMD EPYC).", "a search of the pair's configurations, in all-electron Hartree–Fock in PySCF (2 atoms): 204 s on 16 vCPUs (AMD EPYC).", "all-electron runs of a free atom in PySCF, from each high-spin filling of its s and d orbitals: r²SCAN, LDA, PBE0, ωB97M-V, Hartree–Fock, MP2 and CCSD(T) (1 atoms): 146 s on 16 vCPUs (AMD EPYC).", "all-electron r²SCAN single points without spin in PySCF, of the pair and its atoms (2 atoms): 80 s on 16 vCPUs (AMD EPYC)."]}